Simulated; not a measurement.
{"formula": "Sr2NiPdIn4", "space_group": "Amm2", "property": "optical response and colour of a metal", "method": {"name": "r²SCAN", "program": "dft", "known_error": "In our tests on 21 metals, its reflectance near 633 nm missed the measured one by 4 percentage points in the median, but by 19 to 28 in copper, TiN and AuAl₂, and in an earlier test by 38 in VN."}, "notes": ["The spectrum is that of independent particles, without local fields or spin–orbit coupling. The free electrons' damping isn't calculated, but taken as 0.1 eV. The transitions between bands are smeared by 0.1 eV, and their lifetimes, which would smooth peaks and dips, are left out.", "A reflectance is a flat surface's at normal incidence, and the colour is that of its mirror reflection in daylight. They and ε are means over polarisations. The film is free-standing and has that mean ε, and the sunlight is AM1.5G. The sphere is far smaller than the wavelength, and a value for a range is a mean over photon energy. The dip is the lowest clear local minimum from 390 to 750 nm, and its place is only rough.", "The lowest plasmon is taken as the first energy at which ε₁ rises through zero with an ε₂ under 2, or under 5 if that zero is sharp. The strongest peak of energy loss can lie far higher. Over 8 eV ε₁ often grazes zero, so the plasmon can be many eV wide, and another zero could have counted. Its energy hasn't been tested against measurement."], "structure": {"cell": {"a": 7.841, "b": 4.449, "c": 11.071}, "sites": [["Sr", "2a", 0, 0, 0], ["Sr", "2b", 0.5, 0, 0.1093], ["Ni", "2a", 0, 0, 0.2754], ["Pd", "2b", 0.5, 0, 0.8323], ["In", "4c", 0.1876, 0, 0.7122], ["In", "4c", 0.2964, 0, 0.3931]], "relaxed_in": "r²SCAN", "starting_structure": "a calculated one from the Open Quantum Materials Database"}, "values": {"unscreened_plasma_energy_of_free_electrons_eV": 3.94, "least_unscreened_plasma_energy_over_polarisations_eV": 3.46, "polarisation_of_plasmon_and_onset": "along a", "lowest_plasmon_eV": 11.16, "interband_onset_eV": null, "reflectance_percent": {"450 nm": 52, "550 nm": 51, "633 nm": 49, "650 nm": 50}, "permittivity_at_633_nm": {"ε1": -1.1, "ε2": 15}, "dip_in_reflectance": {"wavelength_nm": 620, "reflectance_percent": 49}, "interband_ε2": {"0.5 eV": 53, "0.75 eV": 37, "1 eV": 34, "1.25 eV": 22, "1.5 eV": 18, "2 eV": 15, "3 eV": 12, "5 eV": 4.2}, "plasmonic_quality_−ε1/ε2_at_633_nm": 0.07, "colour_CIELAB": {"L*": 77, "a*": -1, "b*": -1, "C*": 2}, "sunlight_absorbed_by_an_opaque_piece_percent": 41, "daylight_through_a_10_nm_film_percent": 29, "width_of_hyperbolic_range_eV": 0.0, "absorption_of_a_small_sphere_in_water_um2_per_um3": {"400 to 700 nm": 18, "700 to 1350 nm": 6.6}, "mean_interband_ε2_from_800_to_2500_nm": 31}, "ground_state": {"method": "r²SCAN", "program": "dft", "energy_above_hull_meV_per_atom": 26, "magnetic_order": "none"}, "notes_on_the_results": {"notes": ["The free electrons' plasma energy is 3.94 eV (4.2 along a, 4.1 along b and 3.5 along c). The plasmon is given for light polarised along a, where the crystal conducts best. That polarisation's ε₁ first rises through zero at 2.05 eV, but with an ε₂ of 11 that is too damped to count as a plasmon. The lowest zero that is sharp, or has little loss, is the plasmon at 11.16 eV.", "For light polarised along a, the ε₂ of the transitions between bands is already over 1 at 0.3 eV, the lowest energy that is looked at, so no onset is given. A clear window, in which it stays under 1 just above the plasmon, is looked for only where the plasmon lies under 5 eV.", "At 633 nm, by axis, ε is −1.3 + 11i along a, 2.7 + 13i along b and −4.6 + 20i along c. Depending on the polarisation, it reflects 46% along a, 43% along b and 58% along c, a contrast of 15 points.", "The absorption of a small sphere of it in water has no strong, clear peak between 0.5 and 5 eV, but rises to 110 μm² per μm³ by 5 eV. The sphere's plasmon needs ε₁ near −3.5 and a small ε₂.", "From 1.85 eV to 2.70 eV, ε₁ is negative for one polarisation and positive for another, and that is the widest of several such stretches. But to count as hyperbolic it has to be larger in size than ε₂ in both, and no such range is 0.05 eV wide. Within that stretch it comes nearest at 2.05 eV, where ε is −0.02 + 11i along a, 3.8 + 15i along b and −4.6 + 19i along c."]}, "run_times": {"this_property": ["r²SCAN single point with independent-particle optics (8 atoms, 320 k-points, 80-point k-mesh for the optics, 130 bands, k·p interpolation between the k-points): 1.9 min on 4 vCPUs (AMD EPYC)."]}}